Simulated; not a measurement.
{"formula": "SrPd2Sn2", "space_group": "I4/mmm", "property": "Mössbauer parameters", "of": {"nucleus": "119Sn"}, "method": {"name": "r²SCAN", "program": "dft", "known_error": "In our tests its isomer shifts missed 27 measured ones by 0.12 mm/s on average, and its splittings were typically a quarter off, and too large for tin(II)."}, "notes": ["The parameters are for atoms at rest. Velocities are for the γ ray of 23.87 keV. The splitting has the sign of eQVzz, for the excited level's tabulated quadrupole moment Q of −132 mb (Stone, IAEA, INDC(NDS)-0833, 2021).", "The isomer shift is against CaSnO₃ or SnO₂, from the density at the nucleus by a straight line that is fitted to the measured shifts of 27 sites. How well it ranks similar crystals hasn't been tested.", "Spin–orbit coupling is left out, which can move the gradients at and beside Sn. In our tests it moved some heavy elements' by next to nothing, and Bi's in Bi₂Se₃ by over half."], "caution": "The crystal's structure or ground state is in some doubt; see the notes after the results.", "structure": {"cell": {"a": 4.697, "c": 10.821}, "sites": [["Sr", "2a", 0, 0, 0], ["Pd", "4d", 0, 0.5, 0.25], ["Sn", "4e", 0, 0, 0.3642]], "relaxed_in": "r²SCAN", "starting_structure": "a calculated one from the Alexandria database"}, "values": {"sites": {"Sn": {"isomer_shift_mm_per_s": 1.88, "quadrupole_splitting_mm_per_s": -0.82, "Vzz_1e21_V_per_m2": 9.92, "asymmetry": 0, "Vzz_axis": "along c (towards a neighbouring Sn)"}}}, "ground_state": {"method": "r²SCAN", "program": "dft", "energy_above_hull_meV_per_atom": 26, "magnetic_order": "none"}, "notes_on_the_results": {"notes": ["By Löwdin's projections, Sn's valence shell holds 1.37 s and 2.82 p electrons, of which the p orbital along the axis of Vzz holds 0.84 electrons, and the two across it 0.99 each on average. These counts move charge from anions to cations, so they compare only between sites with like neighbours, and to about 0.03 electron. In our tests an imbalance of under 0.2 electron followed the gradient poorly. In a few test crystals an s electron was worth about +3.6 mm/s of shift, and a p electron −0.4.", "The remaining notes are on the crystal's structure and ground state.", "The crystal lies 26 meV per atom above another structure of this formula, one from OQMD in space group P2_1/m."]}, "run_times": {"this_property": ["r²SCAN single point with electric field gradients (5 atoms, 3,888 k-points): 22 s on 16 vCPUs (Intel Xeon).", "r²SCAN single point with electric field gradients (5 atoms, 1,600 k-points): 24 s on 4 vCPUs (Intel Xeon).", "r²SCAN single point (5 atoms, 864 k-points): 18 s on 4 vCPUs (Intel Xeon).", "Together these used 8.7 vCPU-minutes."]}}